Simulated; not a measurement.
{"formula": "AuSn", "space_group": "Fm-3m", "property": "plasma frequency and Fermi velocity", "method": {"name": "r²SCAN", "program": "The DFT code and BoltzTraP2 26.3.1", "known_error": "In our tests on 28 metals, its plasma frequencies missed the measured ones by 13% in the median and were mostly too high, most of all in the magnets Fe and FeSn, at 1.7 and 2.6 times the measured."}, "notes": ["BoltzTraP2 interpolated the bands from 145 irreducible k-points. The sums over the Fermi surface are at 300 K, without spin–orbit coupling. The plasma frequency is Drude's, unscreened. All electrons are taken to have one mean free path λ, which isn't calculated. Correlations that make electrons heavier are left out."], "values": {"plasma_frequency_eV": 10.09, "rms_fermi_velocity_1e5_m_per_s": 14.4, "resistivity_times_mean_free_path_1e-16_ohm_m2": 7.17}, "structure": {"cell": {"a": 5.692}, "sites": [["Au", "4a", 0, 0, 0], ["Sn", "4b", 0.5, 0.5, 0.5]], "relaxed_in": "r²SCAN", "starting_structure": "a calculated one from the Open Quantum Materials Database"}, "ground_state": {"method": "r²SCAN", "program": "dft", "energy_above_hull_meV_per_atom": 43, "magnetic_order": "none"}, "notes_on_the_results": {"notes": ["The remaining notes are on the crystal's structure and ground state.", "The crystal lies 43 meV per atom above another structure of this formula, a measured one (COD 1510301) in space group P6_3/mmc."]}, "run_times": {"this_property": ["r²SCAN single point with band energies, 3 runs (2 atoms, 1,024 k-points): from 3 s (bands at 145 k-points) to 6 s (bands at 320 k-points) on 4 vCPUs, summing to 14 s.", "BoltzTraP2, band interpolation and Boltzmann transport, 2 runs (2 atoms, 3 bands): 7 s (72 irreducible k-points) and 8 s (145 irreducible k-points) on 4 vCPUs (AMD EPYC).", "Together these used 1.9 vCPU-minutes."]}}